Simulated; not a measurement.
{"fragment": "Ti(N(CH3)2)2Cl2", "formula": "TiC4H12N2Cl2", "covered_by": "Cl*, 12 in the cell, or 8.6 a nm²", "face": "Al₃Ti(110)", "about": "Part of a network of reactions for the thermal atomic layer deposition of Al3Ti on itself. The slab was cut from the crystal at rev-vdW-DF2's lattice (a = 3.833, c = 8.610 Å), and is 8.1 Å thick, with its lowest 57% of atoms held and Al outermost. In rev-vdW-DF2 it had the lowest surface energy of 23 endings of 9 low-index faces that aren't polar, each in its smallest cell, at chemical potentials midway between those of the film's equilibria with its two neighbouring solids. In rev-vdW-DF2's tests of this slab with Cl, CO and an adatom, a finer k-mesh than the energies' moved an energy of adsorption by up to 0.03 eV (1.9%), a wider cell (where the site was the same) by 0.007 eV (0.5%), and more held layers by 0.07 eV (4.5%), where the percentages are of those energies' mean size.", "method": "Plane-wave PAW DFT in our DFT code. rev-vdW-DF2 made the structures and vibrations, from starts that learned potentials proposed, and r²SCAN+rVV10, optB88-vdW and RPBE are single points on those structures. optB88-vdW is close kin to rev-vdW-DF2, so their agreement shows little. RPBE has no dispersion, so it binds large fragments too weakly, to the slab and to each other. A star marks what is adsorbed. Energies are electronic, with no zero-point energy unless they say so. PET-MAD ran with D3 dispersion. The slab is Al66Ti18, with its lowest 48 atoms held, in a cell of 1.40 nm² by 30 Å, with a dipole correction. Its k-mesh is 2×2 shifted for structures and 3×3 shifted for energies, which are extrapolated from a Gaussian smearing of 0.2 eV. Each energy had a search for lower electronic states. rev-vdW-DF2's also tested for a magnet, and the other methods have spin only where it found one. In a bond or a structure the slab's atoms are marked (s) and the layer's (l), and z is from the slab's highest atom under the layer alone. Atoms count as bonded within 1.22 times the sum of their covalent radii plus 0.1 Å, and hollows of different stacking aren't told apart. Wavenumbers are with the slab held still, so by the reduced mass the stretch of a bond to one of its atoms is too low, by up to about half where that atom is much the lighter. The layer is held still too, so the stretch of a heavy atom's bond to one of its light atoms can be several times too low. The layer's copies are spectators, and whatever the equation names is added to them. Every structure has that same count, which stay whole on the slab but are arranged anew, and its energy is taken against the layer alone, as its own search arranged it, which needn't be the lowest way. What is added can squeeze the spectators into the rest of a small cell, which can cost more than on a wide face at this coverage. Only a metal atom that is added, bare or in a complex, may bond to spectators, and not if one of its ligands is their like. Any other bond to one counts as another species, and so as another step. Whether such a layer would form, or last at a process's temperature, isn't tested here.", "the_layer_alone_in_rev-vdW-DF2": {"copies_by_their_bonds": {"Cl to 2 Al": 8, "Cl to 2 Al and 1 Ti": 3, "Cl to 1 Al": 1}, "it_rebuilds_the_face": "It moves atoms of the slab by up to about 1.6 Å."}, "known_errors": ["Against 9 binding energies of H, O and small molecules on Ru, Rh and Ir, derived from measurements, the mean absolute error was 0.33 eV (29% of the mean size) in rev-vdW-DF2, 0.49 (43%) in r²SCAN+rVV10, 0.33 (29%) in optB88-vdW and 0.29 (25%) in RPBE. In rev-vdW-DF2, all of them were too strong. RPBE's error is mostly that of NH₃ and two alkanes, which it binds too weakly or not at all. In rev-vdW-DF2, 7 differences between them of over 0.2 eV (0.61 on average) were 25% off, and 100% had the right sign. So rev-vdW-DF2 missed our pass mark (0.2 eV and 25%, with differences under 50% off and 85% right in sign). Trends between faces are barely tested. No measured case had a halogen, a precursor or a large ligand, or was on Mo or a compound.", "In all 26 whole reactions that were checked against tabulated enthalpies (of metal halides, carbonyls and RuO₄), all four methods put the way from the gaseous precursor to the film too far uphill, by a mean 1.6 to 1.9 eV a molecule (47% to 57% of the mean size). Their spread doesn't show this error, and how it's shared among the steps is unknown.", "That check is of clean faces. Among spectators only two values were checked, water's binding among O on Ru and CO's barrier to burning among O on Rh (with 0.44 of a layer, against the measured 0.5), and the mean absolute error was 0.18 eV (20% of the mean size) in rev-vdW-DF2, 0.33 (37%) in r²SCAN+rVV10, 0.18 (21%) in optB88-vdW and 0.27 (30%) in RPBE. These are too few for a pass.", "A lower arrangement may exist. A fragment that is no step's reactant has seldom had such a start.", "Of 161 random states and tops on covered faces, a search twice as long from another seed found one lower by over 0.1 eV for 29 (18%), by 1.12 eV at most, and only a higher one for 25. It found one for 1 of the 2 that had none.", "In 14 random cases with no spin in the narrower cells, VASP's r²SCAN+rVV10 gave the saddles' heights over their two ends within 0.008 eV of this program's on average (1.0% of their mean size), and 0.04 eV at worst."], "search": "The learned potential PET-MAD relaxed 112 starts, and then 96 changes to the lowest. The starts brought the free molecule down onto the layer or into a hole in it, or took its poses from the clean face, so a lower form may lie behind a barrier. Some were set aside, as one of the slab's atoms left its site (31 starts); it bonded to a spectator (15 starts); a spectator rose out of contact with the slab (1 start). Another learned potential relaxed the lowest again. DFT relaxed 5 of the proposed structures.", "reaction": "Ti(N(CH3)2)2Cl2(g) → Ti(N(CH3)2)2Cl2*", "its_energy_eV": {"covered": {"rev-vdW-DF2": -0.64, "r²SCAN+rVV10": -0.68, "optB88-vdW": -0.89, "RPBE": 0.31, "range": "1.20 eV, 190% of their mean size (0.25 eV without RPBE)", "signs": "differ, but only by RPBE's"}, "clean": {"rev-vdW-DF2": -2.17, "r²SCAN+rVV10": -2.3, "optB88-vdW": -2.23, "RPBE": -0.17}}, "rise_from_the_clean_face_eV": {"rev-vdW-DF2": 1.53, "r²SCAN+rVV10": 1.62, "optB88-vdW": 1.34, "RPBE": 0.48, "range": "1.14 eV, 92% of their mean size (0.28 eV without RPBE)", "signs": "agree"}, "in_rev-vdW-DF2": {"bonded": "it lies clear of the slab", "bonded_on_the_clean_face": "Ti to 4 Al and 1 Ti; N to 1 Al (×2); Cl to 1 Al (×2)", "bonds_to_the_slab_Å": "none, and the nearest contact is 4.04 Å", "own_bonds_Å": {"Ti1–N6": 1.88, "C2–N6": 1.45, "N6–C7": 1.46, "Ti1–N15": 1.87, "C11–N15": 1.46, "N15–C16": 1.45, "Ti1–Cl20": 2.25, "Ti1–Cl21": 2.26}, "bader_charge_e": 0.01, "bader_charges_e": {"Ti1": 1.93, "C2": 0.35, "N6": -1.1, "C7": 0.32, "C11": 0.32, "N15": -1.1, "C16": 0.34, "Cl20": -0.6, "Cl21": -0.62}, "work_function_eV": {"the_layer_alone": 5.17, "with_it": 5.64}, "wavenumbers_cm-1": "17 27 36 42 45 48 85 93 101 106 112 115 126 147 192 207 219 226 238 292 306 313 331 390 450 578 597 932 939 1040 1042 1050 1053 1100 1101 1136 1145 1242 1245 1385 1387 1408 1410 1413 1416 1428 1432 1435 1436 1456 1456 2876 2882 2888 2891 2914 2925 2942 2945 2981 2991 3021 3023", "to_the_nearest_spectators_Å": ["H8–Cl(l) 2.87", "H18–Cl(l) 2.89", "H5–Cl(l) 3.03"], "structure_Å": "Ti1 0.00 0.00 5.06; C2 -1.87 -1.97 3.65; H3 -2.46 -2.67 4.27; H4 -0.94 -2.47 3.34; H5 -2.46 -1.75 2.75; N6 -1.58 -0.75 4.38; C7 -2.78 -0.02 4.79; H8 -3.39 0.25 3.91; H9 -3.39 -0.63 5.48; H10 -2.51 0.91 5.31; C11 1.32 -2.48 5.24; H12 0.38 -2.59 5.81; H13 2.15 -2.62 5.95; H14 1.36 -3.28 4.48; N15 1.39 -1.17 4.61; C16 2.62 -0.95 3.87; H17 2.61 0.04 3.39; H18 2.75 -1.72 3.09; H19 3.50 -0.99 4.54; Cl20 -0.22 0.08 7.29; Cl21 0.32 2.04 4.15; Cl(l) -5.26 0.21 1.73; Cl(l) 2.98 -1.13 0.28; Cl(l) -2.69 -0.90 -0.16"}, "notes": ["Ti(N(CH3)2)2Cl2* is bound differently on the clean face (Ti to 4 Al and 1 Ti; N to 1 Al (×2); Cl to 1 Al (×2)), so the two faces' values are of unlike states."], "doubts": ["Some of these results are doubtful; see the notes after them."], "notes_on_the_results": {"doubts": ["Ti(N(CH3)2)2Cl2*, with the layer, moves an atom of the slab by about 1.59 Å, so it doesn't simply lie on the face as that was cut.", "The layer itself may not last. In rev-vdW-DF2 a structure of it in which one of the slab's atoms left its site lay 0.43 eV lower, and was set aside."]}, "run_times": ["a search for a fragment's layers with the learned potential PET-MAD (108 atoms): 3,457 s on 16 vCPUs (AMD EPYC).", "anneals by molecular dynamics, and relaxations with a learned potential, and not DFT (96 atoms): 129 s on one shared H100.", "relaxations with a learned potential, and not DFT, 2 runs (96 to 117 atoms): 2 s each on one shared H100.", "rev-vdW-DF2 relaxation of a slab in our DFT code, 9 runs (96 to 117 atoms): 87 to 961 s each on 16 vCPUs (AMD EPYC, Intel Xeon).", "rev-vdW-DF2 single point on a slab in our DFT code, with a search for lower electronic states, 4 runs (96 to 117 atoms): 26 to 879 s each on 16 vCPUs (AMD EPYC, Intel Xeon).", "a search for a fragment's poses with the learned potential PET-MAD (105 atoms): 1,803 s on 16 vCPUs (Intel Xeon).", "a search for a fragment's poses among spectators with the learned potential PET-MAD (117 atoms): 1,025 s on 16 vCPUs (AMD EPYC).", "r²SCAN+rVV10 single point on a slab in our DFT code, with a search for lower electronic states, 2 runs (96 to 117 atoms): 293 to 427 s each on 16 vCPUs (Intel Xeon).", "optB88-vdW single point on a slab in our DFT code, with a search for lower electronic states, 2 runs (96 to 117 atoms): 40 to 130 s each on 16 vCPUs (AMD EPYC, Intel Xeon).", "RPBE single point on a slab in our DFT code, with a search for lower electronic states, 2 runs (96 to 117 atoms): 112 to 151 s each on 16 vCPUs (Intel Xeon).", "rev-vdW-DF2 force constants of an adsorbate by finite differences in our DFT code, 4 runs (117 atoms): 598 to 2,224 s each on 16 vCPUs (AMD EPYC, Intel Xeon)."]}